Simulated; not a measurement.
{"formula": "CsCeSe2", "space_group": "P6_3/mmc", "property": "Bader charges", "method": {"name": "r²SCAN+rVV10, with Bader's analysis of the density", "program": "our DFT code", "known_error": "In our tests on over 100 crystals, our DFT code's and VASP's mean charges of an element differed by 0.01 e in the median, and by about 0.3 e at most, in perchlorates, where our DFT code's match a calculation with all the electrons."}, "notes": ["A Bader charge is not an oxidation state: in a salt it's usually smaller, and in an alloy it also counts how the atoms share the space.", "Our own script averages the atoms' charges, and gives any maximum of the density on a bond between two like atoms of a non-metal or metalloid to those atoms.", "The remaining notes are on the crystal's structure and ground state.", "r²SCAN leaves the 4f electron of trivalent Ce at the Fermi level, which can make an insulator a metal. A partly filled 4f shell has several states in r²SCAN, and a calculation can end in one that is up to 0.1 eV per atom above the lowest.", "r²SCAN+rVV10 can choose the wrong magnetic order, or give one to a crystal that really has none."], "caution": "The crystal's structure or ground state is in some doubt; see the notes after the results.", "values": {"mean_charges_e": {"Cs": 0.77, "Ce": 1.82, "Se": -1.3}, "mean_basin_volumes_Å3": {"Cs": 38.7, "Ce": 21.8, "Se": 39.4}}, "structure": {"cell": {"a": 4.403, "c": 16.605}, "sites": [["Cs", "2c", "1/3", "2/3", 0.25], ["Ce", "2a", 0, 0, 0], ["Se", "4f", "1/3", "2/3", 0.596]], "relaxed_in": "r²SCAN+rVV10", "starting_structure": "a calculated one from the Open Quantum Materials Database"}, "ground_state": {"method": "r²SCAN+rVV10", "program": "our DFT code", "energy_above_hull_meV_per_atom": 0, "magnetic_order": "antiferromagnetic", "kind_of_order_is_decided_in_this_method": false}, "notes_on_the_results": {"notes": ["The remaining notes are on the crystal's structure and ground state.", "The magnetic order is undecided, since the lowest states are too close to rank with confidence.", "The gap depends on the order: in r²SCAN+rVV10 and on the same k-points, another state, with a net moment of 1.0 μB per formula unit, has a gap that is 0.07 eV narrower.", "Beside the open 4f shell of trivalent Ce, the gap in r²SCAN+rVV10 usually opens at the 4f levels, and one of this size was typically a third of HSE06's in our tests."]}, "run_times": {"this_property": ["Our DFT code, r²SCAN+rVV10 single point with Bader charges (16 atoms, 150 k-points, spin-polarised): 92 s on 16 vCPUs (Intel Xeon)."]}}